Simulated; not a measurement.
{"formula": "Ag2BeSiSe4", "space_group": "I-4", "property": "point defect", "of": {"defect": "N on Se's site"}, "method": {"name": "r²SCAN supercell at one k-point, searched from several starting structures in PBEsol, corrected for its size, and set against HSE06's band edges", "program": "VASP 6.6.1, with our DFT code for the band edges and the permittivity, and pydefect 0.10.1 for the correction", "known_error": "Twenty-four acceptors' levels were 0.26 eV from measured ones on average, and mostly too deep; formation energies were 0.5 eV off for Schottky and Frenkel pairs, nearly all in halides, and a like calculation of neutral oxygen vacancies was 0.8 eV off."}, "notes": ["Charges from +1 to −1 were calculated, in a supercell of 48 atoms whose images lie 10.7 Å apart. There, at one mean-value k-point, away from Γ, VASP relaxed eight defect structures with PBEsol, and then, with r²SCAN, the best at each charge that the defect held. A relaxation stops, often at its first step in the second functional, once it is predicted to gain under 4 meV more in the first or 8 meV in the second, and that gain is counted. One that runs out of steps may have up to 50 meV left. The size correction (after Kumagai and Oba) uses a static permittivity of 8.9 to 9.6 by axis.", "Only the nearest neighbours are listed, so longer bonds may be left out.", "The remaining notes are on the crystal's structure and ground state.", "r²SCAN puts Cu's and Ag's filled d levels too high, so such a compound's gap is typically 0.6 to 1.1 eV too narrow, and can close."], "caution": "Some of these results are doubtful; see the notes after them.", "values": {"stable_charges": null, "transition_levels": null, "formation_energy_with_fermi_level_at_valence_band_top_eV": null, "formation_energy_with_fermi_level_in_mid_gap_eV": null}, "structure": {"cell": {"a": 5.907, "c": 10.243}, "sites": [["Ag", "2a", 0, 0, 0], ["Ag", "2c", 0, 0.5, 0.25], ["Be", "2b", 0, 0, 0.5], ["Si", "2d", 0, 0.5, 0.75], ["Se", "8g", 0.1946, 0.2484, 0.6219]], "relaxed_in": "r²SCAN", "starting_structure": "a calculated one from the Alexandria database"}, "ground_state": {"method": "r²SCAN", "program": "our DFT code", "energy_above_hull_meV_per_atom": 17, "magnetic_order": "none"}, "notes_on_the_results": {"notes": ["The band edges are HSE06's, by our DFT code, 2.4 eV apart. Aligned by the mean electrostatic potential, HSE06's valence-band top lies 0.39 eV below r²SCAN's, and its conduction-band bottom 0.17 eV above r²SCAN's, whose gap is 1.88 eV with the supercell's settings. Unless it is said below, a deep level stays put while those edges move, so its depth changes by that edge's shift.", "The defect's levels aren't settled, since at a charge of +1 the whole cell rearranged. Started from the same rearrangement, the perfect supercell gains nothing that matters in PBEsol, so the rearrangement is the defect's own, and reaches too far for this cell.", "The study goes on without counting those runs of the defect, so none of the numbers below is settled. That leaves no calculated state at a charge of +1, though one there may be stable. It may lie far lower, so any formation energy below may be far too high, and any charge beyond those that were calculated is a guess. As the Fermi level rises through the gap, the defect's charge goes from 0 to −1. (0/−1) is shallow: no deeper state of its hole was found, and a hydrogen-like model with a calculated band mass of 0.58 free-electron masses binds it by roughly 0.09 eV.", "At a charge of −1, it has 1 Be at 1.60 Å, 1 Si at 1.68 Å and 2 Ag at 2.31 to 2.34 Å, where Se had 1 Be at 2.24 Å, 1 Si at 2.29 Å and 2 Ag at 2.66 Å, and lies 0.4 Å off the site.", "Formation energy, not settled: 1.87 eV with the Fermi level in mid-gap (3.00 eV at the valence-band top and 0.65 eV at the conduction-band bottom), under the conditions of growth that favour the defect most, with chemical potentials, counted from the elements at 0 K, of −1.07 eV for N and 0.00 eV for Se, in equilibrium with elemental Se, solid BeSe from the Materials Project, solid SiSe₂ (structure by analogy) and solid BeSiN₂ from the Materials Project. These energies put the crystal 17 meV per atom above its competing phases of other formulas, which is within the functional's error, so it is taken as level with them, which narrows the chemical potentials' range or fixes them.", "At a charge of +1 at least one starting structure didn't settle, or rearranged the whole cell, and is left out.", "These further numbers aren't settled. A state at a charge of +1 isn't counted, since the whole cell rearranged. If it is counted, then by r²SCAN's own states, at +1 and −1, the uncounted state at a charge of +1 misses being stable by 0.69 eV."]}, "run_times": {"this_property": ["Our DFT code, r²SCAN single point (8 atoms, 4×4×4 k-mesh): 11 s on 4 vCPUs (AMD EPYC).", "Our DFT code, HSE06 single point with band energies (8 atoms, 4×4×4 k-mesh, bands at 2 k-points): 35 s on 16 vCPUs (AMD EPYC).", "Our DFT code, r²SCAN single point with band energies (8 atoms, 5×5×5 k-mesh, bands at 4 k-points): 9 s on 4 vCPUs (AMD EPYC).", "Our DFT code, r²SCAN DFPT Γ-point phonons, permittivity and Born charges with their ground state (8 atoms, 5×5×5 k-mesh, further k-points of its own for the field's response): 58 s on 16 vCPUs (AMD EPYC).", "pydefect, finite-size charge corrections, 8 runs: 2 s each on 4 vCPUs (AMD EPYC), summing to 16 s.", "Its runs, timed or not, include those on the perfect crystal, and any on an element, but not those behind its hull of competing phases."]}}